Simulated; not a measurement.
{"property": "adsorption energy beyond DFT", "adsorbate": "TiCl4", "adsorbate_name": "titanium tetrachloride", "adsorbate_formula": "Cl4Ti", "surface": "a free monolayer of WS₂", "series": ["Adsorption of compounds of Ti on a free monolayer of WS₂, changing the ligands", "Adsorption of the compounds MCl4 on a free monolayer of WS₂, changing the central atom M", "Adsorption of TiCl4 on layered materials, changing the material"], "definition": "The energy of the slab with one adsorbate, less those of the relaxed clean slab and the free adsorbate, so that a negative one means binding. It has no zero-point, thermal or spin–orbit term.", "slab": "The sheet has the bulk crystal's lattice, and one atom is held so that it can't drift. Its cell has 32 S and 16 W, and one adsorbate on one side, which is 0.72 per nm².", "structures": "A value beyond DFT is from single points on r²SCAN+rVV10's lattice and structures, and not at its own minimum. The structure with the adsorbate is the lowest found in which it stays whole, from poses that learned potentials proposed. No atom of it is within bonding distance of the surface, and it has no ordinary hydrogen bond.", "methods": {"RPA": "Exact exchange and the RPA's correlation on PBEsol's orbitals, with PAW, cutoffs of 570 eV for the orbitals and 200 eV for the response, and the DFT code's own corrections for that cutoff and for the mesh. It takes the whole slab, without spin, in a cell 20 Å high, with the k-point (0.5, 0.5), and the free adsorbate in a box. rSE adds renormalised single excitations.", "the functionals": "Plane-wave PAW DFT, with a dipole correction and Gaussian smearing of 0.01 eV, extrapolated to none. r²SCAN+rVV10 relaxed the slabs at a cutoff of 570 eV with a shifted 2×2 mesh. rev-vdW-DF2, RPBE-D3, HSE06-D3 and ωB97M-V are self-consistent single points on those structures, at 510 eV (570 for ωB97M-V). D3 is the dftd3 library's, with zero damping for RPBE and Becke–Johnson damping for HSE06. The free adsorbate is in a box, at Γ. The DFT code's cutoffs are the middle of a smooth edge, and its single points have its search for lower electronic states. The slab's runs have no spin, and that with the adsorbate was tested for a magnetic state."}, "known_errors": {"beyond DFT": "This sort of face and adsorbate is unchecked against measurements. rSE can overshoot in bonds to a metal with an empty d shell, as it did by 0.23 eV (29%) against 13 measurements on TiO₂. In 76 adsorptions on covalent faces, mostly weak ones (with a median of 0.4 eV), correcting a cluster to CCSD(T) moved RPA+rSE by 0.03 eV (6%) on average, and the RPA alone lay 0.09 eV (17%) from the result. In tests of convergence alone, a finer mesh or a higher response cutoff moved the RPA by 0.01 eV (1%) on average.", "the functionals": "Against 9 measured energies of hydrocarbons, N₂ and CO on graphite or graphene, r²SCAN+rVV10 passed our check. It missed them by 0.01 eV on average (3% of their mean), and changes between like cases by 0.02 eV (7%). The other methods' errors in the energies were 6% in rev-vdW-DF2 and 6% in RPBE-D3. None of those adsorbates had Cl or Ti, so this case counts as unchecked. In 76 adsorptions of molecules on silicon and, less often, its oxide and nitride, mostly weak ones, the mean differences from our values corrected to CCSD(T) were 8% (0.05 eV) for r²SCAN+rVV10, 10% for rev-vdW-DF2, 12% for ωB97M-V, 15% for RPBE-D3 and 17% for HSE06-D3. In 70 random cases, two searches that were at least as thorough as this one differed by over 0.05 eV in five (by up to 1.2 eV, or about 50%), and in a sixth only one of them found a minimum with the molecule whole. So a lower structure is missed in a few per cent or more. In 25 cases, 1.3 to 2 times the area moved the energy by 0.02 eV on average (1%), and 0.19 at most. In 27 cases on nine crystalline faces, a slab half as thick again moved it by 0.01 eV on average (1%) and 0.08 at most, but on rutile TiO₂(110) the thickness moved it by up to 0.3 eV (12%)."}, "adsorption_energy_eV": {"RPA+rSE": -0.45, "RPA": -0.39, "r²SCAN+rVV10": -0.41, "rev-vdW-DF2": -0.4, "RPBE-D3": -0.5, "HSE06-D3": -0.74, "ωB97M-V": -0.51}, "agreement": "All the methods agree on the sign.", "parts_of_RPA+rSE_eV": {"without_correlation": 0.43, "RPA_correlation": -0.82, "single_excitations": -0.06}, "structure": {"about": "In Å, from the slab's nearest atom, with z along the outward normal.", "cell_ang": [[12.682, 0.0, 0.0], [-6.341, 10.983, 0.0], [0.0, 0.0, 24.0]], "adsorbate": ["Ti 1.57 2.75 3.93", "Cl -0.21 3.78 3.23", "Cl 3.36 3.78 3.23", "Cl 1.57 0.69 3.23", "Cl 1.57 2.75 6.10"], "nearest_atoms_of_the_slab": ["S 0.00 0.00 0.00", "S -1.58 2.75 0.00", "S 0.00 5.50 0.00", "S 3.17 5.50 0.00", "S 4.76 2.75 0.00", "S 3.18 0.00 0.00", "S 1.59 2.75 0.00", "S -3.17 5.49 0.00", "S 1.59 -2.74 0.00", "S 6.34 5.49 0.00"]}, "run_times": ["the RPA on PBEsol's orbitals, in the DFT code, 2 runs (48 to 53 atoms): 47 to 51 s each on one H200.", "the RPA on PBEsol's orbitals, for the free adsorbate, in the DFT code (5 atoms): 21 s on one H200."]}